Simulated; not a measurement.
{"formula": "HfSe5", "space_group": "Cmcm", "property": "optical response and colour of a metal", "method": {"name": "r²SCAN+rVV10", "program": "dft", "known_error": "In our tests on 21 metals, its reflectance near 633 nm missed the measured one by 4 percentage points in the median, but by 19 to 28 in copper, TiN and AuAl₂, and in an earlier test by 38 in VN."}, "notes": ["The spectrum is that of independent particles, without local fields or spin–orbit coupling. The free electrons' damping isn't calculated, but taken as 0.1 eV. The transitions between bands are smeared by 0.1 eV, and their lifetimes, which would smooth peaks and dips, are left out.", "A reflectance is a flat surface's at normal incidence, and the colour is that of its mirror reflection in daylight. They and ε are means over polarisations. The film is free-standing and has that mean ε, and the sunlight is AM1.5G. The sphere is far smaller than the wavelength, and a value for a range is a mean over photon energy. The dip is the lowest clear local minimum from 390 to 750 nm, and its place is only rough.", "Local fields would change ε most for light polarised perpendicular to its layers.", "The remaining notes are on the crystal's structure and ground state.", "The ground state's two gaps alone don't show whether spin–orbit coupling has inverted the bands."], "caution": "Some of these results are doubtful; see the notes after them.", "structure": {"cell": {"a": 3.679, "b": 13.747, "c": 12.333}, "sites": [["Hf", "4c", 0, 0.178, 0.25], ["Se", "4c", 0, 0.8235, 0.25], ["Se", "8f", 0, 0.2829, 0.0606], ["Se", "8f", 0, 0.4382, 0.6536]], "relaxed_in": "r²SCAN+rVV10", "starting_structure": "a calculated one from the Open Quantum Materials Database"}, "values": {"unscreened_plasma_energy_of_free_electrons_eV": null, "polarisation_of_plasmon_and_onset": "none, as they are those of the mean ε", "lowest_plasmon_eV": null, "interband_onset_eV": null, "reflectance_percent": {"450 nm": 41, "550 nm": 46, "633 nm": 47, "650 nm": 45}, "permittivity_at_633_nm": {"ε1": 3.0, "ε2": 19}, "dip_in_reflectance": {"wavelength_nm": 700, "reflectance_percent": 41}, "interband_ε2": {"0.5 eV": 17, "0.75 eV": 20, "1 eV": 19, "1.25 eV": 23, "1.5 eV": 17, "2 eV": 18, "3 eV": 5.0, "5 eV": 8.4}, "colour_CIELAB": {"L*": 74, "a*": 0, "b*": 7, "C*": 7}, "sunlight_absorbed_by_an_opaque_piece_percent": 57, "daylight_through_a_10_nm_film_percent": 39, "width_of_hyperbolic_range_eV": 0.0, "absorption_of_a_small_sphere_in_water_um2_per_um3": {"400 to 700 nm": 18, "700 to 1350 nm": 3.3}, "mean_interband_ε2_from_800_to_2500_nm": 20}, "ground_state": {"method": "r²SCAN+rVV10", "program": "dft", "energy_above_hull_meV_per_atom": 29, "magnetic_order": "none"}, "notes_on_the_results": {"notes": ["In this method it is a semimetal, whose few free carriers depend on how the Fermi level is smeared. Their plasma energy comes out about 0.4 eV (0.6 along a, 0.0 along b and 0.4 along c), which is too rough to count as a value, and the plasmon gets none either.", "Up to 8 eV, the mean ε₂ of the transitions between bands has local peaks of 23 at 1.3 eV, 19 at 2.0 eV and 9.1 at 6.2 eV. It is already over 1 at 0.3 eV, the lowest energy that is looked at, so no onset is given.", "At 633 nm, by axis, ε is −2.8 + 25i along a, 8.1 + 0.95i along b and 3.8 + 30i along c. Depending on the polarisation, it reflects 59% along a, 23% along b and 58% along c, a contrast of 36 points.", "Between 0.5 and 5 eV, a small sphere of it in water absorbs with its most prominent peak at 3.03 eV, where its cross-section for each volume is 36 μm² per μm³ and ε is −1.7 + 4.8i for the polarisation that absorbs most. The sphere's plasmon needs ε₁ near −3.5 and a small ε₂.", "From 1.93 eV to 3.35 eV, ε₁ is negative for one polarisation and positive for another, and that is the widest of several such stretches. But to count as hyperbolic it has to be larger in size than ε₂ in both, and no such range is 0.05 eV wide. Within that stretch it comes nearest at 2.32 eV, where ε is −6.5 + 11i along a, 8.2 + 1.3i along b and −2.9 + 14i along c.", "The remaining notes are on the crystal's structure and ground state.", "The ground state's bands, in r²SCAN+rVV10, touch or overlap only slightly, and that functional can close a real gap."]}, "run_times": {"this_property": ["r²SCAN+rVV10 single point with independent-particle optics (12 atoms, 135 k-points, 96 empty bands): 72 min on 4 vCPUs (AMD EPYC)."]}}